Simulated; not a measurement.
{"formula": "Ba4GeI4", "space_group": "C2/m", "property": "lattice thermal conductivity", "of": {"temperature_K": 600}, "method": {"name": "the phonons' Boltzmann equation with three-phonon, four-phonon and isotope scattering, and wave-like tunnelling between branches, on forces from r²SCAN+rVV10", "program": "The DFT code, phono3py 4.13 and FourPhonon 1.3, with our own scripts for the force constants", "known_error": "In our tests near 300 K, some in PBEsol, crystals that were too anharmonic for this method or had imaginary modes came out at 0.3 to 4 times the measured value."}, "notes": ["The crystal is taken as perfectly ordered, and any mixing of its elements on one kind of site, as in a solid solution, would usually lower the conductivity, and greatly if their masses differ widely.", "An element's sites are numbered in the order in which the structure lists them.", "Wavevectors q are in the reciprocal axes of the conventional cell.", "The values leave out spin–orbit coupling."], "caution": "Some of these results are doubtful; see the notes after them.", "values": {"conductivity_W_per_m_K": null}, "structure": {"cell": {"a": 16.605, "b": 4.936, "c": 11.666, "beta": 118.39}, "sites": [["Ba", "4i", 0.1804, 0, 0.2781], ["Ba", "4i", 0.4176, 0, 0.1007], ["Ge", "2a", 0, 0, 0], ["I", "4i", 0.202, 0, 0.8028], ["I", "4i", 0.3916, 0, 0.578]], "relaxed_in": "r²SCAN+rVV10", "starting_structure": "a calculated one from the Alexandria database"}, "ground_state": {"method": "r²SCAN+rVV10", "program": "dft", "energy_above_hull_meV_per_atom": 18, "magnetic_order": "none"}, "notes_on_the_results": {"notes": ["The conductivity isn't settled, since in displacements as large as thermal motion's at 600 K the cubic forces are 35.7% of the harmonic ones, and we trust force constants of the lattice at rest only up to 30%. Its phonons' widths are on average 5.9% of their frequencies. The fitted force constants give no imaginary phonon.", "The solution itself came to 0.50 W/(m K), as a mean over directions. That and the figures below may be far off, and count as no values. In our tests, crystals that were too anharmonic mostly came out at 0.4 to 0.9 times their measured conductivities, but CuI at 4 times. The force constants were fitted to the forces in 158 randomly displaced supercells, with Born charges found by perturbation theory with r²SCAN.", "By direction, the solution came to 0.35 W/(m K) along a, 0.65 along b and 0.41 along c, and its principal values are 0.32, 0.54 and 0.65. The lowest lies 22° from a.", "The heat capacity is 0.88 MJ/(m³ K). In displacements as large as classical thermal motion's, the cubic forces are 36% of the harmonic ones. The strongest bonds set that figure, which says little of a loosely held atom. Over all the modes, most of which carry little heat, the phonons' widths are on average 5.9% of their frequencies, and would be 3.5% without four-phonon scattering. Four-phonon collisions make 20% of the scattering of those that carry the heat.", "Half of the heat is carried by phonons below 20 cm⁻¹, and nine tenths below 74, in a spectrum that reaches 164. Half is carried by free paths of over 9.5 nm, in modes that hold 1.6% of the heat capacity. Half is carried by phonons that are faster than 1.3 km/s, and half by those that live longer than 6.2 ps. These medians follow whichever modes still carry the heat, so more scattering can raise them. Those figures are of the mean over directions. In the worst one, half of the heat is carried by modes that hold 0.39% of the heat capacity, and the carriers' velocities have a median component that way of 1.0 km/s, and their lifetimes a median of 8.0 ps. In the best, those are 1.8%, 1.0 km/s and 4.8 ps.", "By frequency, in steps of 20 cm⁻¹ from zero, the shares of the heat are 49, 29, 8, 5, 2 and 2%, with 4% above 120. By branch, counted from the lowest at each wavevector, the first 6 carry 35, 23, 14, 4, 4 and 1%, and the other 21 together 19%.", "These are the 8 modes with the largest shares of the heat on this mesh of 1,050 wavevectors, each with its number of equivalent wavevectors, its frequency, speed and lifetime, and their joint share: branch 1 at q = (1/5, 0, −1/7), ×2, 4 cm⁻¹, 2.5 km/s, 67 ps, 3.6%; branch 2 at q = (1/5, 1/15, −1/7), ×4, 8 cm⁻¹, 1.3 km/s, 64 ps, 1.6%; branch 2 at q = (1/5, 0, 0), ×2, 7 cm⁻¹, 2.0 km/s, 42 ps, 1.5%; branch 3 at q = (0, 1/15, 0), ×2, 12 cm⁻¹, 2.6 km/s, 20 ps, 1.2%; branch 1 at q = (0, 1/15, 0), ×2, 5 cm⁻¹, 1.2 km/s, 98 ps, 1.2%; branch 3 at q = (0, 1/15, 1/7), ×4, 15 cm⁻¹, 2.2 km/s, 17 ps, 1.2%; branch 1 at q = (1/5, 1/15, −1/7), ×4, 6 cm⁻¹, 1.4 km/s, 44 ps, 1.2%; branch 2 at q = (1/5, 1/15, 0), ×4, 11 cm⁻¹, 2.5 km/s, 12 ps, 1.2%. The modes nearest Γ also stand for the longer waves that the mesh misses, so their shares, and those of the lowest frequencies, depend on the mesh. The four-phonon rates are sampled at random, so the lifetime and share of a mode that is scattered mostly that way can be far off.", "It would be 23% higher without four-phonon scattering, the same with one isotope of each element, and 1% lower by relaxation times, which treat every collision as resisting the flow. Tunnelling between modes gives 22% of it, or 0.11 W/(m K), which is left out of the shares of the heat above. Our own correction for the longest sound waves, which phono3py's mesh samples poorly, gives 8% of the conductivity. In grains of 100 nm, whose walls scatter every phonon, it is 0.44 W/(m K), or 88% as much. That includes 0.11 W/(m K) of tunnelling, which was calculated again with the walls' scattering added to the modes' widths. Of the heat in those grains, tunnelling aside, half is carried below 24 cm⁻¹ and nine tenths below 81, and the lowest three branches carry 67%. With tunnelling, the conductivity within such a grain is 0.30 W/(m K) along a, 0.59 along b and 0.34 along c. Tunnelling isn't calculated again for the mean values without four-phonon scattering and with one isotope of each element, but is held at 0.11 W/(m K).", "By the fitted force constants, the lowest optical mode at Γ is 32 cm⁻¹, moving the atoms mostly along b, with 64% of its kinetic energy on I (48% on I2 and 16% on I1) and 36% on Ba (35% on Ba1); and the lowest mode of the waves that double the cell, at q = (1, 0, 1/2), is 9 cm⁻¹, with 52% of its kinetic energy on Ba (28% on Ba1 and 25% on Ba2) and 40% on I (24% on I2 and 16% on I1). Under 40 cm⁻¹ the fit can be off by tens of cm⁻¹, and can hide a weak instability. A mode can be low because its atoms are heavy, so these shares needn't show which atom is held most loosely.", "At 600 K its phonons are strongly damped. Heat then also shifts their frequencies, which is left out, and can change the value by a third or more.", "In its harmonic spectrum, by frozen waves, a mode at Γ or on the zone's boundary is too soft, beside the calculation's noise, to be sure of its frequency or that it's real.", "The remaining notes are on the crystal's structure and ground state.", "In r²SCAN+rVV10, a gap as narrow as this crystal's is often half the real one, or less."]}, "run_times": {"this_property": ["Drawing of randomly displaced supercells: 1 s on 4 vCPUs (AMD EPYC).", "r²SCAN+rVV10 single point, 162 runs: from 8 s (27 atoms, 2×2×2 k-mesh) to 66 s (45 atoms, 8 k-points) on 16 vCPUs, summing to 68 min.", "r²SCAN DFPT permittivity and Born charges with their ground state (9 atoms, 108 k-points, further k-points of its own for the field's response): 2.7 min on 16 vCPUs (Intel Xeon).", "phono3py and FourPhonon, phonon Boltzmann transport with three-phonon scattering and randomly sampled four-phonon processes, after a fit of force constants to given forces (9 atoms, 1,050 three-phonon q-points): 6.1 min on 16 vCPUs (Intel Xeon).", "Together these used 20 vCPU-hours."]}}